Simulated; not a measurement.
{"film": "borophosphosilicate glass with three B and two P to 14 Si", "guest": "Mo", "charge": "0", "method": "Plane-wave PAW DFT in our DFT code, at Γ, in fixed periodic cells with one added atom of the guest. Many starts were proposed by a learned potential, and r²SCAN found every structure here, with a cutoff of 330 eV, coarse grids and a held total spin. Energies are single points at those structures, with a free spin and the program's search for lower electronic states, in r²SCAN, r²SCAN+rVV10 and PBEsol at 570 eV, and in HSE06 and DD-PBE0 at 510 eV. (The cutoffs are smooth, and the program's warnings quote their upper ends, 10% higher.) Another method may prefer another site, spin or path than r²SCAN's. DD-PBE0 is PBE0 with 1/ε∞ of exact exchange, here 0.46. A full shell with a wide gap was tested for a magnetic state only in r²SCAN. There is no spin–orbit coupling, and no thermal or zero-point term. A cell's highest filled and lowest empty Kohn–Sham levels are given where they lie at the guest, shifted for its images, which can put them outside the gap.", "cells": "The film is modelled by 5 periodic cells, with no surface, which were chosen from 12 for a low energy and a wide gap. Each was built from chosen groups, with no dangling bond, by Wooten, Winer and Weaire's bond switching on our own rough springs, at a chosen 2.18 g/cm³, so its chemistry is assumed, and a deposited film has more defects. The learned potential PET-MAD-S 1.6 then relaxed each, with or without a brief anneal, and kept whichever of 40 or more local disturbances lowered it, and r²SCAN+rVV10 relaxed it to zero stress. This record uses 2 of them.", "check_against_measurements": "This film and charge haven't been checked. In the method's main check, which it missed, singly charged ions' barriers in SiO₂ and As₂Se₃ were about a quarter too low. Six looser comparisons were from 56% too low to 31% too high, and four disputed or doubtful measurements were missed by factors of 2 to 9.", "known_errors": "Cells' barriers scatter by a median 21% of their mean. A missed chain leaves a barrier too high, and a missed site too low. Searched twice as hard from another seed, 11 barriers under 2.8 eV moved by a mean of 7% (37% at worst). Higher ones are usually too high: 11 moved by a mean of 12% (39% at worst), mostly downwards. The RPA, at r²SCAN's structures, differed from 113 full shells' barriers by a mean of 4%, and VASP's r²SCAN from 14 barriers by 1%. In cells four times as large, 9 barriers at charge +1 moved by a mean of 1.4%, and 3 other saddles weren't found again. Real films have rarer and deeper traps, and other defects, than a few small cells do.", "film_alone": {"atoms_in_a_cell": {"Si": 28, "B": 6, "P": 4, "O": 75}, "density_g_per_cm3": 2.26, "r²SCAN_permittivity_at_Γ_as_a_median_of_three_cells": {"static": 3.95, "optical": 2.19}, "gap_at_Γ_eV": {"r²SCAN": 5.89, "r²SCAN+rVV10": 5.76, "PBEsol": 5.25, "HSE06": 7.01, "DD-PBE0": 9.91}}, "definitions": "A cell's barrier is the highest top on the lowest chain of hops found that takes the guest from its lowest site to a site at least 10 Å away, and counts from the lowest site. The search, in r²SCAN, pulled the guest from the low sites in many directions, ran elastic bands between some of them, converged the saddles that mattered, and relaxed to both sides of each. The other methods were run only at the first site and r²SCAN's one or two highest tops, so they can miss their own highest. It's that atom's own barrier, with no field and no other defect. The charge is the whole cell's, and the barrier has no correction for its images. The film's strain energy is that of its atoms as they stand, with the guest taken away, over the untouched film. Its lasting change compares the last site with the first, each emptied and relaxed. Two of the film's atoms count as bonded up to 0.33 Å over their covalent radii's sum, unless both are Si, Ge, B or P and they share two or more N, O or C neighbours. A bond is listed as broken or made only if their distance also changes by over 0.5 Å, and a metal's contacts with metals, Si or Ge aren't listed.", "mean_barrier_eV": {"r²SCAN": 4.29, "r²SCAN+rVV10": 4.25, "PBEsol": 4.15, "HSE06": 4.16, "DD-PBE0": 4.12}, "methods_spread_percent_of_r²SCAN's": 4, "methods_agree_on_the_cells'_order": true, "rates": {"about": "log₁₀ of the rate a second of such a move, from each method's mean barrier, with an assumed prefactor of 10¹³ a second, no field, and the film and the charge unchanged. An error of 0.2 eV is 1.5 powers of ten at 400 °C.", "100 °C": {"r²SCAN": -44.9, "r²SCAN+rVV10": -44.4, "PBEsol": -43.1, "HSE06": -43.2, "DD-PBE0": -42.6, "r²SCAN's_slowest_and_fastest_cells": [-45.9, -43.9]}, "400 °C": {"r²SCAN": -19.1, "r²SCAN+rVV10": -18.8, "PBEsol": -18.1, "HSE06": -18.1, "DD-PBE0": -17.8, "r²SCAN's_slowest_and_fastest_cells": [-19.6, -18.6]}}, "by_cell": {"cell 1": {"search": "9 paths that a learned potential proposed, 411 pulls (138 of them drawing together atoms of the film that had lost a bond) and 21 bands met 285 sites and 41 converged saddles, in 31,938 force calls, of which the last 6,525 gained little or nothing.", "barrier_eV": {"r²SCAN+rVV10": 4.19, "PBEsol": 4.15, "HSE06": 3.82, "DD-PBE0": 3.35}, "r²SCAN": {"lowest_site": {"film's_bonds_changed": {"broken": {"P–O": 3}}, "neighbours_Å": "O 1.66, O 1.91, O 1.92, P 2.27", "guest's_Bader_charge_e": 2.07, "cell's_moment_μB": 0, "highest_filled_level": {"over_the_film's_valence_edge_eV": 1.69, "share_on_the_guest": 0.3}, "lowest_empty_level": {"over_the_film's_valence_edge_eV": 3.79, "share_on_the_guest": 0.55}, "film's_strain_energy_eV": 14.0, "atoms_within_3.6_Å_of_the_guest_xyz": "O -0.62 -0.26 -1.52; O 1.85 0.39 0.24; O -0.92 1.14 1.24; P -0.54 -2.16 0.47; B -2.11 1.71 0.93; O -2.77 1.20 -0.16; O -0.03 -2.56 1.96; Si 2.72 1.75 0.37; O 2.02 0.34 -2.75; O 0.54 -0.42 3.43"}, "highest_top": {"distance_from_the_lowest_site_Å": 8.5, "film's_bonds_changed_since_then": {"made": {"P–O": 2}}, "neighbours_Å": "O 1.66, O 2.10, O 2.31", "guest's_Bader_charge_e": 1.19, "cell's_moment_μB": 0.0, "guest's_Hirshfeld_moment_μB": 0.23, "highest_filled_level": {"over_the_film's_valence_edge_eV": 5.09, "share_on_the_guest": 0.6}, "film's_strain_energy_eV": 6.98, "atoms_within_3.6_Å_of_the_guest_xyz": "O -1.37 0.88 -0.34; O -0.08 -1.93 0.82; O 2.07 0.71 -0.73; O -0.59 1.26 -2.85; Si 2.95 -0.65 -1.13; O 1.23 0.04 3.06; O 0.05 2.24 2.43; O -2.52 -1.68 -1.45; Si 2.36 2.36 -0.63; P -0.33 -3.38 0.60; O 2.27 -1.74 -2.07; O -0.26 -2.21 -2.78"}, "hops": [{"top_eV": 3.86, "top_is": "the highest point of a pull or a band, as no saddle converged", "neighbours_at_the_top_Å": "O 1.69, P 2.24, O 2.25", "next_site_eV": 1.84, "neighbours_there_Å": "O 1.73, P 2.31, O 2.46, O 2.61", "guest_moves_Å": 2.0, "film's_largest_move_Å": 2.1, "lesser_sites_passed": 2}, {"top_eV": 3.98, "neighbours_at_the_top_Å": "O 1.65, O 2.46, O 2.49, O 2.58, P 2.99", "next_site_eV": 1.32, "neighbours_there_Å": "O 1.66, O 2.08, O 2.17, Si 2.44, O 2.72", "guest_moves_Å": 4.6, "film's_largest_move_Å": 3.7, "lesser_sites_passed": 5}, {"top_eV": 3.06, "top_is": "the highest point of a pull or a band, as no saddle converged", "neighbours_at_the_top_Å": "O 1.66, O 2.21, O 2.31, O 2.39, Si 2.47", "next_site_eV": 1.27, "neighbours_there_Å": "O 1.66, O 2.10, O 2.15, O 2.37, Si 2.43", "guest_moves_Å": 0.5, "film's_largest_move_Å": 0.8, "lesser_sites_passed": 1}, {"top_eV": 3.97, "neighbours_at_the_top_Å": "O 1.84, O 1.95, Si 2.42, O 2.47, O 2.48, O 2.61", "next_site_eV": 1.59, "neighbours_there_Å": "O 1.71, O 1.93, O 2.12, Si 2.39, O 2.58, O 2.58", "guest_moves_Å": 3.1, "film's_largest_move_Å": 4.9, "lesser_sites_passed": 4}, {"neighbours_at_the_top_Å": "O 1.66, O 2.10, O 2.31", "next_site_eV": 1.28, "neighbours_there_Å": "O 1.66, O 1.98, O 2.20, Si 2.45", "guest_moves_Å": 4.4, "film's_largest_move_Å": 4.3, "lesser_sites_passed": 4}, {"top_eV": 3.51, "neighbours_at_the_top_Å": "O 1.67, O 2.14, O 2.27", "next_site_eV": 1.1, "neighbours_there_Å": "O 1.67, O 1.95, O 2.10, Si 2.42", "guest_moves_Å": 3.1, "film's_largest_move_Å": 3.0, "lesser_sites_passed": 1}], "film's_bonds_changed_at_the_end": {"broken": {"Si–O": 3}, "made": {"Si–O": 2, "P–O": 2}}, "lasting_change_in_the_film_eV": 5.57}}, "cell 2": {"search": "9 paths that a learned potential proposed, 362 pulls (130 of them drawing together atoms of the film that had lost a bond) and 9 bands met 258 sites and 26 converged saddles, in 26,409 force calls, of which the last 7,466 gained little or nothing.", "barrier_eV": {"r²SCAN": 4.36, "r²SCAN+rVV10": 4.31, "PBEsol": 4.15, "HSE06": 4.5, "DD-PBE0": 4.89}, "r²SCAN": {"lowest_site": {"film's_bonds_changed": {"broken": {"P–O": 3}}, "neighbours_Å": "O 1.67, O 1.88, O 1.90, P 2.25", "guest's_Bader_charge_e": 2.11, "cell's_moment_μB": 0, "highest_filled_level": {"over_the_film's_valence_edge_eV": 1.81, "share_on_the_guest": 0.32}, "lowest_empty_level": {"over_the_film's_valence_edge_eV": 4.09, "share_on_the_guest": 0.55}, "film's_strain_energy_eV": 14.41, "atoms_within_3.6_Å_of_the_guest_xyz": "O -0.97 0.63 1.20; O 1.61 0.92 -0.30; O -0.79 -0.42 -1.68; P 0.64 -1.93 0.96; O 1.66 -2.09 -0.35; Si 3.17 1.01 0.05; Si -1.87 -1.29 -2.48; O -3.44 -0.08 0.46; O -0.56 3.41 0.63; O 1.10 1.37 3.10"}, "highest_top": {"distance_from_the_lowest_site_Å": 7.1, "film's_bonds_changed_since_then": {"broken": {"Si–O": 1, "P–O": 3}, "made": {"Si–O": 1, "P–O": 4}}, "neighbours_Å": "O 1.68, O 1.85, O 1.87, O 2.31, O 2.62", "guest's_Bader_charge_e": 2.26, "cell's_moment_μB": 0, "highest_filled_level": {"over_the_film's_valence_edge_eV": 1.9, "share_on_the_guest": 0.31}, "lowest_empty_level": {"over_the_film's_valence_edge_eV": 3.26, "share_on_the_guest": 0.63}, "film's_strain_energy_eV": 16.62, "atoms_within_3.6_Å_of_the_guest_xyz": "O 0.53 1.43 -0.70; O -1.56 -0.10 -0.99; O -0.89 -0.17 1.63; O 2.06 -0.84 -0.64; P -1.29 -1.85 -0.92; O 1.89 -0.23 1.80; Si 2.75 -1.22 0.83; O -0.56 -3.08 0.03; Si -1.95 0.63 2.56; O -2.68 -2.01 -0.11; O 1.00 2.07 2.49; O 2.06 0.75 -2.74; Si 2.37 1.29 2.29; O -1.38 -2.31 -2.33; Si 2.89 -0.41 -2.05"}, "hops": [{"top_eV": 2.35, "neighbours_at_the_top_Å": "O 1.94, O 1.97, O 2.00, O 2.12", "next_site_eV": 0.23, "neighbours_there_Å": "O 1.68, O 1.93, O 1.94, P 2.23, O 2.36", "guest_moves_Å": 1.5, "film's_largest_move_Å": 2.5, "lesser_sites_passed": 3}, {"top_eV": 3.24, "top_is": "the highest point of a pull or a band, as no saddle converged", "neighbours_at_the_top_Å": "O 1.81, O 2.03, O 2.04", "next_site_eV": 1.52, "neighbours_there_Å": "O 1.69, O 1.71, O 1.93, O 1.95, P 2.54", "guest_moves_Å": 5.0, "film's_largest_move_Å": 4.1, "lesser_sites_passed": 8}, {"top_eV": 4.1, "neighbours_at_the_top_Å": "O 1.68, O 1.69, O 1.91, O 2.12, P 2.56", "next_site_eV": 2.2, "neighbours_there_Å": "O 1.68, O 1.68, O 1.84, P 2.51", "guest_moves_Å": 2.4, "film's_largest_move_Å": 2.9, "lesser_sites_passed": 2}, {"top_eV": 4.36, "neighbours_at_the_top_Å": "O 1.68, O 1.85, O 1.87, O 2.31, O 2.62", "next_site_eV": 1.97, "neighbours_there_Å": "O 1.65, O 1.96, O 2.02, O 2.40, O 2.45", "guest_moves_Å": 1.2, "film's_largest_move_Å": 2.6}, {"top_eV": 3.89, "neighbours_at_the_top_Å": "O 1.65, O 1.93, O 2.19, O 2.21, O 2.46, O 2.48", "next_site_eV": 2.0, "neighbours_there_Å": "O 1.66, O 2.03, O 2.05, O 2.08, O 2.28", "guest_moves_Å": 2.5, "film's_largest_move_Å": 5.5, "lesser_sites_passed": 1}, {"top_eV": 4.26, "top_is": "the highest point of a pull or a band, as no saddle converged", "neighbours_at_the_top_Å": "O 1.64, O 1.95, O 2.21, O 2.28, O 2.50", "next_site_eV": 3.66, "neighbours_there_Å": "O 1.64, O 2.05, O 2.13, O 2.23, O 2.46", "guest_moves_Å": 2.2, "film's_largest_move_Å": 1.3, "lesser_sites_passed": 2}], "film's_bonds_changed_at_the_end": {"broken": {"Si–O": 1, "P–O": 3}, "made": {"Si–O": 1, "B–O": 1, "B–P": 1, "P–O": 4}}, "lasting_change_in_the_film_eV": 10.68}}}, "doubts": ["Some of these results are doubtful; see the notes after them."], "notes_on_the_results": {"doubts": ["At the lowest site in cell 1, the state in DD-PBE0 has opposite spins on different atoms, but the structure was found without spin.", "At the highest top in cell 1, the state in DD-PBE0 has a moment of about 4 μB, but the structure was found with 0.", "In cell 1 the guest leaves the film damaged, so a lower way probably exists, which may be a collective one.", "At the lowest site in cell 2, the state in DD-PBE0 has opposite spins on different atoms, but the structure was found without spin.", "In cell 2 the single points put the barrier far from the search's own, so an electronic state probably differs.", "In cell 2 the guest leaves the film damaged, so a lower way probably exists, which may be a collective one."]}, "run_times": ["further relaxations at one charge, in r²SCAN at the searches' cutoff, in our DFT code, 2 runs (114 atoms): 162 to 174 s each on one H100.", "a stretch of the search for hops, in r²SCAN at the searches' cutoff, in our DFT code, 5 runs (114 atoms): 413 to 2,300 s each on one H100.", "searches for saddles and their ends with a learned potential, and not DFT, 4 runs (114 atoms): 651 to 790 s each on one shared H100.", "saddles from proposed paths, in r²SCAN at the searches' cutoff, in our DFT code, 2 runs (114 atoms): 521 to 550 s each on one H100.", "bands that could complete a lower chain, in r²SCAN at the searches' cutoff, in our DFT code (114 atoms): 32 s on one H100.", "single points in r²SCAN, with the search for lower states, in our DFT code, 8 runs (113 to 114 atoms): 132 to 3,904 s each on 8 vCPUs (AMD EPYC, AMD EPYC 9755, Intel Xeon, Intel Xeon Platinum 8259CL).", "single points in r²SCAN, then r²SCAN+rVV10, then PBEsol, with the search for lower states, in our DFT code, 5 runs (114 atoms): 390 to 1,767 s each on 8 vCPUs (AMD EPYC, Intel Xeon, Intel Xeon Platinum 8259CL).", "single points in HSE06, then DD-PBE0, with the search for lower states, in our DFT code, 5 runs (114 atoms): 38 to 94 s each on one H100.", "relaxations of the film with the guest taken out, in r²SCAN at the searches' cutoff, in our DFT code, 2 runs (113 atoms): 469 to 706 s each on 4 vCPUs (AMD EPYC 9755)."]}